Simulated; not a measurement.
{"formula": "LiF", "space_group": "Fm-3m", "property": "the electronic and static permittivities, Born charges and optical vibrations at Γ", "method": {"name": "the dielectric response, starting from the crystal as relaxed in r²SCAN+rVV10", "program": "our DFT code", "run_in": "r²SCAN+rVV10", "as_run": ["Our DFT code calculated the response to a field by perturbation theory in r²SCAN, and the vibrations at Γ from displacements in r²SCAN+rVV10, for the relaxed crystal."], "by_quantity": ["birefringence: r²SCAN, of the electrons alone, at long wavelengths; in size", "electronic permittivity: r²SCAN", "refractive index: r²SCAN, of the electrons alone, at long wavelengths"], "in_general": "Perturbation theory gives the electronic permittivity and, except in most magnets, the Born charges. Where it can't take the ground state's functional, another stands in. Harmonic vibrations give the ions' part. Against measurements, r²SCAN's electronic permittivity was typically 5% off (HSE06's 2%), at worst 31% high or 66% low, and the top frequency 3%. Across 120 crystals, r²SCAN's static permittivity was typically 4% off below 20, and 21% above. Our DFT code gives the electrons' response and force constants. A repeat uses VASP. Our own scripts take slopes where runs give only forces or Berry phases, impose symmetry and sum rules, find the modes, and apply Gonze and Lee's formulas."}, "notes": ["Our DFT code calculated the response to a field by perturbation theory in r²SCAN, and the vibrations at Γ from displacements in r²SCAN+rVV10, for the relaxed crystal."], "values": {"electronic_permittivity": "2.0 (in r²SCAN)", "static_permittivity": 8.1, "refractive_index": "1.413 (in r²SCAN)", "birefringence": "0 (in r²SCAN)", "lowest_optical_vibration_at_Γ_in_cm⁻¹": 331, "highest_vibration_at_Γ_without_the_longitudinal_shift_in_cm⁻¹": 331, "highest_vibration_at_Γ_with_the_longitudinal_shift_in_cm⁻¹": 667}, "structure": {"cell": {"a": 3.974}, "sites": [["Li", "4a", 0, 0, 0], ["F", "4b", 0.5, 0.5, 0.5]], "relaxed_in": "r²SCAN+rVV10", "starting_structure": "a measured one from the Crystallography Open Database"}, "notes_on_the_results": {"notes": ["Electronic permittivity ε∞, with the ions held: 2.00. Well below the gap and above the vibrations, the mean gives a refractive index of 1.413.", "Born charges in e, as means over directions: Li +1.04, F −1.04.", "Static permittivity, with the ions free and the cell held: 8.12. The ions' part comes from the vibration at 331 cm⁻¹, whose kinetic energy is 73% Li and 27% F.", "Optical vibrations at Γ, without the longitudinal shift, in cm⁻¹: 331* (×3). Those marked * are infrared-active. With the field that a long polar wave brings, the highest frequency in any direction is 667 cm⁻¹."]}, "run_times": {"this_calculation": ["Our DFT code, r²SCAN+rVV10 finite-difference Γ-point phonons with their ground state (2 atoms, 8×8×8 k-mesh): 10 s on 4 vCPUs (Intel Xeon 6975P-C).", "Our DFT code, r²SCAN DFPT permittivity and Born charges with their ground state (2 atoms, 8×8×8 k-mesh): 2 s on 4 vCPUs (Intel Xeon 6975P-C).", "Together these used 48 vCPU-seconds."]}}